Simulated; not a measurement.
{"formula": "TiNi8", "space_group": "I4/mmm", "property": "magnetic moments under pressure", "method": {"name": "r²SCAN, from cells of slightly less and more volume with the shape and atoms relaxed, at 0 K", "program": "dft", "known_error": "In our tests of r²SCAN on three strongly magnetic metals, the net moment's fall with pressure was within 12% of the measured one in two of them, but three times too small in YFe₂, and in 29 crystals whose d ln m/d ln V was 1 or more, another meta-GGA found no magnetic order in half, and typically differed by a factor of two in the rest."}, "notes": ["The remaining notes are on the crystal's structure and ground state.", "r²SCAN can give a metal moments that are too large, or that the real one lacks, and can choose the wrong order."], "values": {"log_moment_slope_with_log_volume": 1.7, "hydrostatic_bulk_modulus_GPa": 212}, "structure": {"cell": {"a": 7.473, "c": 3.517}, "sites": [["Ti", "2a", 0, 0, 0], ["Ni", "8h", 0.3316, 0.3316, 0], ["Ni", "8i", 0.3354, 0, 0]], "relaxed_in": "r²SCAN", "starting_structure": "a calculated one from the Alexandria database"}, "ground_state": {"method": "r²SCAN", "program": "dft", "energy_above_hull_meV_per_atom": 31, "magnetic_order": "ferromagnetic"}, "notes_on_the_results": {"notes": ["With 2% less and more volume (steps of 0.02 in ln V), and the shape and atoms relaxed, in the same magnetic order, the pressure changes by +4.44 and −4.04 GPa, which is a bulk modulus of 212 GPa. Each 1% of volume changes a by 0.34% and c by 0.33%.", "The integral of the spin density's size, which is 0.57 μB per atom, changes by −3.43% when squeezed and by +3.36% when stretched, so d ln m/d ln V is 1.70. The net moment changes by −0.095 and +0.088 μB per formula unit."]}, "run_times": {"this_property": ["r²SCAN relaxation in a fixed cell, 7 runs (9 atoms, 1,029 k-points, spin-polarised): from 10 s (1 step) to 22 s (3 steps) on 16 vCPUs, summing to 1.7 min."]}}